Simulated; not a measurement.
{"series": "The resistance of the Σ83 (992)[1-10] symmetric tilt boundary in cubic conductors", "what_changes": "the conductor, and with it any crystal structure and the boundary's lowest form, such as which element lies on its plane", "about": "These values are gathered from the members' own records, and the series may have further members that aren't given here. A pair of members is compared in the methods that have both. The methods disagree on it if two put it in opposite orders, each by more than any stated margin, and it's otherwise too close to tell if one is within that margin. Signs are counted likewise. A percentage is null where the mean size is within the margin. Agreement between methods doesn't show that they're right.", "quantities": [{"quantity": "the specific resistance at 300 K, in fΩ m²", "methods_and_checks": [{"for": ["Mo (bcc)"], "about": "Landauer transmission from plane-wave DFT, in r²SCAN, PBEsol and LAK (the meta-GGA of Lebeda, Aschebrock and Kümmel), across one flat, ordered boundary that r²SCAN relaxed from potentials' proposals. The resistance leaves out the perfect crystals' ballistic one. This method missed its lab check. As a share of what measured polycrystals show for each boundary crossed, which is itself uncertain by up to twofold, the median resistance of clean coincidence boundaries was about 90% in Al, 20% in Cu and 20% in Ni. Against less certain measurements it was about 50% in Au and 80% in Mo. Aluminium's coherent twin resisted 9 times as much as in its one measurement, in each of two programs. Earlier studies by this method missed too, as real boundaries in bulk metals resisted more than the calculated ones."}, {"for": ["Ta (bcc)", "W (bcc)"], "about": "Landauer transmission from plane-wave DFT, in r²SCAN, PBEsol, LAK (the meta-GGA of Lebeda, Aschebrock and Kümmel) and PBEsol+SOC (with spin–orbit coupling), across one flat, ordered boundary that r²SCAN relaxed from potentials' proposals. The resistance leaves out the perfect crystals' ballistic one. This method missed its lab check. As a share of what measured polycrystals show for each boundary crossed, which is itself uncertain by up to twofold, the median resistance of clean coincidence boundaries was about 90% in Al, 20% in Cu and 20% in Ni. Against less certain measurements it was about 50% in Au and 80% in Mo. Aluminium's coherent twin resisted 9 times as much as in its one measurement, in each of two programs. Earlier studies by this method missed too, as real boundaries in bulk metals resisted more than the calculated ones."}], "members": [{"member": "Mo (bcc)", "note": "In the transmission's longer slab r²SCAN leaves a force of 0.12 eV/Å on a relaxed atom.", "r²SCAN": 0.771, "PBEsol": 0.737, "LAK": 0.818}, {"member": "Ta (bcc)", "note": "The bicrystal in which it was searched was distorted even in its grains' middles, so thicker grains may have another form.", "r²SCAN": 0.627, "PBEsol": 0.594, "LAK": 0.673, "PBEsol+SOC": 0.604}, {"member": "W (bcc)", "note": "In the transmission's longer slab r²SCAN leaves a force of 0.12 eV/Å on a relaxed atom.", "r²SCAN": 1.25, "PBEsol": 1.14, "LAK": 1.5, "PBEsol+SOC": 1.32}], "agreement": {"margin": 0.02, "all methods": {"on_each_member's_sign": {"agree": 3, "disagree": 0}, "on_each_pair's_order": {"agree": 3, "disagree": 0}}, "PBEsol against r²SCAN": {"on_each_member's_sign": {"agree": 3, "disagree": 0}, "on_each_pair's_order": {"agree": 3, "disagree": 0}, "mean_difference": -0.059, "mean_absolute_difference_as_percent_of_the_mean_size": 6.7, "mean_absolute_difference_in_changes_between_members_as_percent_of_their_mean_size": 12.4}, "LAK against r²SCAN": {"on_each_member's_sign": {"agree": 3, "disagree": 0}, "on_each_pair's_order": {"agree": 3, "disagree": 0}, "mean_difference": 0.114, "mean_absolute_difference_as_percent_of_the_mean_size": 13.0, "mean_absolute_difference_in_changes_between_members_as_percent_of_their_mean_size": 32.7}, "PBEsol+SOC against r²SCAN": {"on_each_member's_sign": {"agree": 2, "disagree": 0}, "on_each_pair's_order": {"agree": 1, "disagree": 0}, "mean_difference": 0.0235, "mean_absolute_difference_as_percent_of_the_mean_size": 5.0, "mean_absolute_difference_in_changes_between_members_as_percent_of_their_mean_size": 14.9}}}]}